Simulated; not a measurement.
{"series": "the step X–H + HCl → X–Cl + H₂ (X is the site's own atom), at the dangling bonds in a stack of SiO₂ on Si(001)", "what_changes": "the site", "about": "These values are gathered from the members' own records, and the series may have further members that aren't given here. A pair of members is compared in the methods that have both. The methods disagree on it if two put it in opposite orders, each by more than any stated margin, and it's otherwise too close to tell if one is within that margin. Signs are counted likewise. A percentage is null where the mean size is within the margin. Agreement between methods doesn't show that they're right.", "quantities": [{"quantity": "the barrier from the start, in eV", "methods_and_checks": ["Plane-wave PAW DFT, with waves that fade out about a cutoff of 510 eV and end at 561, the one k-point (¼, ¼, ¼) and 0.01 eV of Gaussian smearing. A learned potential proposed each route, and r²SCAN and HSE06 each relaxed its ends and its elastic band, unless a member's note says otherwise. The other hybrids are single points on HSE06's path, and the other functionals on r²SCAN's. Each member has its own lowest route, so the partner atoms can differ, as well as what the series changes. A route has a start and an end. Each is this route's own local minimum, with the reactants or the products side by side, and their lowest form can lie well under it. A site alone was relaxed once from the clean stack's structure, with no search for lower forms. Against 10 measured activation energies of H₂'s reaction with dangling bonds and of the H's loss, with zero-point terms, HSE06 was 0.35 eV off on average (16% of their size). That missed our marks, but beat predicting no change between like cases. The others' mean misses were: HISS 0.36 eV (17%), r²SCAN 0.39 eV (18%). At the Si and Ge of a channel, its barriers counted from H₂ in the gas were on average 0.33 eV too low (21%), and its energies to free an H atom 0.48 eV too high (18%). Some of the measured barriers count from H₂ dissolved in the oxide, which could move that first error by 0.1 eV (6%) either way. Those are all in Si, SiGe, SiC or SiO₂, and no other material's, passivant's or step's energy was checked."], "members": [{"member": "a dangling bond on Si, backed by three Si (a model of the Pb1 centre), at H136, 0.6 Å into the Si from interface 2, Si(001) under SiO₂", "HSE06": 1.08, "HISS": 1.23, "r²SCAN": 1.02, "r²SCAN+rVV10": 1.02, "RPBE": 0.9}, {"member": "a dangling bond on Si, backed by two Si and one O, at H133, 1.2 Å into the Si from interface 1, Si(001) under SiO₂", "note": "In r²SCAN another route's start, with the reactants placed otherwise, lies 0.63 eV under this one's, so the barrier from there is that much higher.", "HSE06": 0.92, "HISS": 1.07, "r²SCAN": 0.87, "r²SCAN+rVV10": 0.87, "RPBE": 0.69}], "agreement": {"margin": 0.05, "all methods": {"on_each_member's_sign": {"agree": 2, "disagree": 0}, "on_each_pair's_order": {"agree": 1, "disagree": 0}}, "HISS against HSE06": {"on_each_member's_sign": {"agree": 2, "disagree": 0}, "on_each_pair's_order": {"agree": 1, "disagree": 0}, "mean_difference": 0.15, "mean_absolute_difference_as_percent_of_the_mean_size": 15.0, "mean_absolute_difference_in_changes_between_members_as_percent_of_their_mean_size": 0.0}, "r²SCAN against HSE06": {"on_each_member's_sign": {"agree": 2, "disagree": 0}, "on_each_pair's_order": {"agree": 1, "disagree": 0}, "mean_difference": -0.055, "mean_absolute_difference_as_percent_of_the_mean_size": 5.5, "mean_absolute_difference_in_changes_between_members_as_percent_of_their_mean_size": 6.3}, "r²SCAN+rVV10 against HSE06": {"on_each_member's_sign": {"agree": 2, "disagree": 0}, "on_each_pair's_order": {"agree": 1, "disagree": 0}, "mean_difference": -0.055, "mean_absolute_difference_as_percent_of_the_mean_size": 5.5, "mean_absolute_difference_in_changes_between_members_as_percent_of_their_mean_size": 6.3}, "RPBE against HSE06": {"on_each_member's_sign": {"agree": 2, "disagree": 0}, "on_each_pair's_order": {"agree": 1, "disagree": 0}, "mean_difference": -0.205, "mean_absolute_difference_as_percent_of_the_mean_size": 20.5, "mean_absolute_difference_in_changes_between_members_as_percent_of_their_mean_size": 31.3}}}, {"quantity": "the reverse barrier, in eV", "methods_and_checks": ["Plane-wave PAW DFT, with waves that fade out about a cutoff of 510 eV and end at 561, the one k-point (¼, ¼, ¼) and 0.01 eV of Gaussian smearing. A learned potential proposed each route, and r²SCAN and HSE06 each relaxed its ends and its elastic band, unless a member's note says otherwise. The other hybrids are single points on HSE06's path, and the other functionals on r²SCAN's. Each member has its own lowest route, so the partner atoms can differ, as well as what the series changes. A route has a start and an end. Each is this route's own local minimum, with the reactants or the products side by side, and their lowest form can lie well under it. A site alone was relaxed once from the clean stack's structure, with no search for lower forms. Against 10 measured activation energies of H₂'s reaction with dangling bonds and of the H's loss, with zero-point terms, HSE06 was 0.35 eV off on average (16% of their size). That missed our marks, but beat predicting no change between like cases. The others' mean misses were: HISS 0.36 eV (17%), r²SCAN 0.39 eV (18%). At the Si and Ge of a channel, its barriers counted from H₂ in the gas were on average 0.33 eV too low (21%), and its energies to free an H atom 0.48 eV too high (18%). Some of the measured barriers count from H₂ dissolved in the oxide, which could move that first error by 0.1 eV (6%) either way. Those are all in Si, SiGe, SiC or SiO₂, and no other material's, passivant's or step's energy was checked."], "members": [{"member": "a dangling bond on Si, backed by three Si (a model of the Pb1 centre), at H136, 0.6 Å into the Si from interface 2, Si(001) under SiO₂", "HSE06": 1.69, "HISS": 1.83, "r²SCAN": 1.66, "r²SCAN+rVV10": 1.65, "RPBE": 1.58}, {"member": "a dangling bond on Si, backed by two Si and one O, at H133, 1.2 Å into the Si from interface 1, Si(001) under SiO₂", "note": "In r²SCAN another route's start, with the reactants placed otherwise, lies 0.63 eV under this one's, so the barrier from there is that much higher.", "HSE06": 2.25, "HISS": 2.36, "r²SCAN": 2.26, "r²SCAN+rVV10": 2.24, "RPBE": 2.31}], "agreement": {"margin": 0.05, "all methods": {"on_each_member's_sign": {"agree": 2, "disagree": 0}, "on_each_pair's_order": {"agree": 1, "disagree": 0}}, "HISS against HSE06": {"on_each_member's_sign": {"agree": 2, "disagree": 0}, "on_each_pair's_order": {"agree": 1, "disagree": 0}, "mean_difference": 0.125, "mean_absolute_difference_as_percent_of_the_mean_size": 6.3, "mean_absolute_difference_in_changes_between_members_as_percent_of_their_mean_size": 5.4}, "r²SCAN against HSE06": {"on_each_member's_sign": {"agree": 2, "disagree": 0}, "on_each_pair's_order": {"agree": 1, "disagree": 0}, "mean_difference": -0.01, "mean_absolute_difference_as_percent_of_the_mean_size": 1.0, "mean_absolute_difference_in_changes_between_members_as_percent_of_their_mean_size": 7.1}, "r²SCAN+rVV10 against HSE06": {"on_each_member's_sign": {"agree": 2, "disagree": 0}, "on_each_pair's_order": {"agree": 1, "disagree": 0}, "mean_difference": -0.025, "mean_absolute_difference_as_percent_of_the_mean_size": 1.3, "mean_absolute_difference_in_changes_between_members_as_percent_of_their_mean_size": 5.4}, "RPBE against HSE06": {"on_each_member's_sign": {"agree": 2, "disagree": 0}, "on_each_pair's_order": {"agree": 1, "disagree": 0}, "mean_difference": -0.025, "mean_absolute_difference_as_percent_of_the_mean_size": 4.3, "mean_absolute_difference_in_changes_between_members_as_percent_of_their_mean_size": 30.4}}}, {"quantity": "the reaction energy, in eV", "methods_and_checks": ["Plane-wave PAW DFT, with waves that fade out about a cutoff of 510 eV and end at 561, the one k-point (¼, ¼, ¼) and 0.01 eV of Gaussian smearing. A learned potential proposed each route, and r²SCAN and HSE06 each relaxed its ends and its elastic band, unless a member's note says otherwise. The other hybrids are single points on HSE06's path, and the other functionals on r²SCAN's. Each member has its own lowest route, so the partner atoms can differ, as well as what the series changes. A route has a start and an end. Each is this route's own local minimum, with the reactants or the products side by side, and their lowest form can lie well under it. A site alone was relaxed once from the clean stack's structure, with no search for lower forms. Against 10 measured activation energies of H₂'s reaction with dangling bonds and of the H's loss, with zero-point terms, HSE06 was 0.35 eV off on average (16% of their size). That missed our marks, but beat predicting no change between like cases. The others' mean misses were: HISS 0.36 eV (17%), r²SCAN 0.39 eV (18%). At the Si and Ge of a channel, its barriers counted from H₂ in the gas were on average 0.33 eV too low (21%), and its energies to free an H atom 0.48 eV too high (18%). Some of the measured barriers count from H₂ dissolved in the oxide, which could move that first error by 0.1 eV (6%) either way. Those are all in Si, SiGe, SiC or SiO₂, and no other material's, passivant's or step's energy was checked."], "members": [{"member": "a dangling bond on Si, backed by three Si (a model of the Pb1 centre), at H136, 0.6 Å into the Si from interface 2, Si(001) under SiO₂", "HSE06": -0.61, "HISS": -0.6, "r²SCAN": -0.64, "r²SCAN+rVV10": -0.64, "RPBE": -0.69}, {"member": "a dangling bond on Si, backed by two Si and one O, at H133, 1.2 Å into the Si from interface 1, Si(001) under SiO₂", "note": "In r²SCAN another route's start, with the reactants placed otherwise, lies 0.63 eV under this one's, so the barrier from there is that much higher.", "HSE06": -1.33, "HISS": -1.29, "r²SCAN": -1.39, "r²SCAN+rVV10": -1.38, "RPBE": -1.62}], "agreement": {"margin": 0.05, "all methods": {"on_each_member's_sign": {"agree": 2, "disagree": 0}, "on_each_pair's_order": {"agree": 1, "disagree": 0}}, "HISS against HSE06": {"on_each_member's_sign": {"agree": 2, "disagree": 0}, "on_each_pair's_order": {"agree": 1, "disagree": 0}, "mean_difference": 0.025, "mean_absolute_difference_as_percent_of_the_mean_size": 2.6, "mean_absolute_difference_in_changes_between_members_as_percent_of_their_mean_size": 4.2}, "r²SCAN against HSE06": {"on_each_member's_sign": {"agree": 2, "disagree": 0}, "on_each_pair's_order": {"agree": 1, "disagree": 0}, "mean_difference": -0.045, "mean_absolute_difference_as_percent_of_the_mean_size": 4.6, "mean_absolute_difference_in_changes_between_members_as_percent_of_their_mean_size": 4.2}, "r²SCAN+rVV10 against HSE06": {"on_each_member's_sign": {"agree": 2, "disagree": 0}, "on_each_pair's_order": {"agree": 1, "disagree": 0}, "mean_difference": -0.04, "mean_absolute_difference_as_percent_of_the_mean_size": 4.1, "mean_absolute_difference_in_changes_between_members_as_percent_of_their_mean_size": 2.8}, "RPBE against HSE06": {"on_each_member's_sign": {"agree": 2, "disagree": 0}, "on_each_pair's_order": {"agree": 1, "disagree": 0}, "mean_difference": -0.185, "mean_absolute_difference_as_percent_of_the_mean_size": 19.1, "mean_absolute_difference_in_changes_between_members_as_percent_of_their_mean_size": 29.2}}}, {"quantity": "the top's height over the separated reactants, with the site neutral, any molecule in the gas and any carrier at the band edge of Si, in eV", "methods_and_checks": ["Plane-wave PAW DFT, with waves that fade out about a cutoff of 510 eV and end at 561, the one k-point (¼, ¼, ¼) and 0.01 eV of Gaussian smearing. A learned potential proposed each route, and r²SCAN and HSE06 each relaxed its ends and its elastic band, unless a member's note says otherwise. The other hybrids are single points on HSE06's path, and the other functionals on r²SCAN's. Each member has its own lowest route, so the partner atoms can differ, as well as what the series changes. A route has a start and an end. Each is this route's own local minimum, with the reactants or the products side by side, and their lowest form can lie well under it. A site alone was relaxed once from the clean stack's structure, with no search for lower forms. Against 10 measured activation energies of H₂'s reaction with dangling bonds and of the H's loss, with zero-point terms, HSE06 was 0.35 eV off on average (16% of their size). That missed our marks, but beat predicting no change between like cases. The others' mean misses were: HISS 0.36 eV (17%), r²SCAN 0.39 eV (18%). At the Si and Ge of a channel, its barriers counted from H₂ in the gas were on average 0.33 eV too low (21%), and its energies to free an H atom 0.48 eV too high (18%). Some of the measured barriers count from H₂ dissolved in the oxide, which could move that first error by 0.1 eV (6%) either way. Those are all in Si, SiGe, SiC or SiO₂, and no other material's, passivant's or step's energy was checked."], "members": [{"member": "a dangling bond on Si, backed by three Si (a model of the Pb1 centre), at H136, 0.6 Å into the Si from interface 2, Si(001) under SiO₂", "HSE06": 2.03, "HISS": 2.06, "r²SCAN": 1.72, "r²SCAN+rVV10": 1.42, "RPBE": 2.5}, {"member": "a dangling bond on Si, backed by two Si and one O, at H133, 1.2 Å into the Si from interface 1, Si(001) under SiO₂", "note": "In r²SCAN another route's start, with the reactants placed otherwise, lies 0.63 eV under this one's, so the barrier from there is that much higher.", "HSE06": 1.65, "HISS": 1.69, "r²SCAN": 1.41, "r²SCAN+rVV10": 1.12, "RPBE": 2.09}], "agreement": {"margin": 0.05, "all methods": {"on_each_member's_sign": {"agree": 2, "disagree": 0}, "on_each_pair's_order": {"agree": 1, "disagree": 0}}, "HISS against HSE06": {"on_each_member's_sign": {"agree": 2, "disagree": 0}, "on_each_pair's_order": {"agree": 1, "disagree": 0}, "mean_difference": 0.035, "mean_absolute_difference_as_percent_of_the_mean_size": 1.9, "mean_absolute_difference_in_changes_between_members_as_percent_of_their_mean_size": 2.6}, "r²SCAN against HSE06": {"on_each_member's_sign": {"agree": 2, "disagree": 0}, "on_each_pair's_order": {"agree": 1, "disagree": 0}, "mean_difference": -0.275, "mean_absolute_difference_as_percent_of_the_mean_size": 14.9, "mean_absolute_difference_in_changes_between_members_as_percent_of_their_mean_size": 18.4}, "r²SCAN+rVV10 against HSE06": {"on_each_member's_sign": {"agree": 2, "disagree": 0}, "on_each_pair's_order": {"agree": 1, "disagree": 0}, "mean_difference": -0.57, "mean_absolute_difference_as_percent_of_the_mean_size": 31.0, "mean_absolute_difference_in_changes_between_members_as_percent_of_their_mean_size": 21.1}, "RPBE against HSE06": {"on_each_member's_sign": {"agree": 2, "disagree": 0}, "on_each_pair's_order": {"agree": 1, "disagree": 0}, "mean_difference": 0.455, "mean_absolute_difference_as_percent_of_the_mean_size": 24.7, "mean_absolute_difference_in_changes_between_members_as_percent_of_their_mean_size": 7.9}}}, {"quantity": "the reaction energy between the separated reactants and products, in eV", "methods_and_checks": ["Plane-wave PAW DFT, with waves that fade out about a cutoff of 510 eV and end at 561, the one k-point (¼, ¼, ¼) and 0.01 eV of Gaussian smearing. A learned potential proposed each route, and r²SCAN and HSE06 each relaxed its ends and its elastic band, unless a member's note says otherwise. The other hybrids are single points on HSE06's path, and the other functionals on r²SCAN's. Each member has its own lowest route, so the partner atoms can differ, as well as what the series changes. A route has a start and an end. Each is this route's own local minimum, with the reactants or the products side by side, and their lowest form can lie well under it. A site alone was relaxed once from the clean stack's structure, with no search for lower forms. Against 10 measured activation energies of H₂'s reaction with dangling bonds and of the H's loss, with zero-point terms, HSE06 was 0.35 eV off on average (16% of their size). That missed our marks, but beat predicting no change between like cases. The others' mean misses were: HISS 0.36 eV (17%), r²SCAN 0.39 eV (18%). At the Si and Ge of a channel, its barriers counted from H₂ in the gas were on average 0.33 eV too low (21%), and its energies to free an H atom 0.48 eV too high (18%). Some of the measured barriers count from H₂ dissolved in the oxide, which could move that first error by 0.1 eV (6%) either way. Those are all in Si, SiGe, SiC or SiO₂, and no other material's, passivant's or step's energy was checked."], "members": [{"member": "a dangling bond on Si, backed by three Si (a model of the Pb1 centre), at H136, 0.6 Å into the Si from interface 2, Si(001) under SiO₂", "HSE06": -0.12, "HISS": -0.18, "r²SCAN": -0.33, "r²SCAN+rVV10": -0.51, "RPBE": 0.19}, {"member": "a dangling bond on Si, backed by two Si and one O, at H133, 1.2 Å into the Si from interface 1, Si(001) under SiO₂", "note": "In r²SCAN another route's start, with the reactants placed otherwise, lies 0.63 eV under this one's, so the barrier from there is that much higher.", "HSE06": -0.62, "HISS": -0.67, "r²SCAN": -0.83, "r²SCAN+rVV10": -1.0, "RPBE": -0.32}], "agreement": {"margin": 0.05, "all methods": {"on_each_member's_sign": {"agree": 1, "disagree": 1}, "on_each_pair's_order": {"agree": 1, "disagree": 0}}, "HISS against HSE06": {"on_each_member's_sign": {"agree": 2, "disagree": 0}, "on_each_pair's_order": {"agree": 1, "disagree": 0}, "mean_difference": -0.055, "mean_absolute_difference_as_percent_of_the_mean_size": 14.9, "mean_absolute_difference_in_changes_between_members_as_percent_of_their_mean_size": 2.0}, "r²SCAN against HSE06": {"on_each_member's_sign": {"agree": 2, "disagree": 0}, "on_each_pair's_order": {"agree": 1, "disagree": 0}, "mean_difference": -0.21, "mean_absolute_difference_as_percent_of_the_mean_size": 56.8, "mean_absolute_difference_in_changes_between_members_as_percent_of_their_mean_size": 0.0}, "r²SCAN+rVV10 against HSE06": {"on_each_member's_sign": {"agree": 2, "disagree": 0}, "on_each_pair's_order": {"agree": 1, "disagree": 0}, "mean_difference": -0.385, "mean_absolute_difference_as_percent_of_the_mean_size": 104.1, "mean_absolute_difference_in_changes_between_members_as_percent_of_their_mean_size": 2.0}, "RPBE against HSE06": {"on_each_member's_sign": {"agree": 1, "disagree": 1}, "on_each_pair's_order": {"agree": 1, "disagree": 0}, "mean_difference": 0.305, "mean_absolute_difference_as_percent_of_the_mean_size": 82.4, "mean_absolute_difference_in_changes_between_members_as_percent_of_their_mean_size": 2.0}}}]}